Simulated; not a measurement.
{"formula": "Fe14IrGa", "space_group": "Cmmm", "property": "magnetocrystalline anisotropy and orbital moments", "method": {"name": "r²SCAN with spin–orbit coupling, in the projected form, by second variation, summed by tetrahedra, without the spins' canting", "program": "dft", "known_error": "On 20 ferromagnetic metals in our tests, given their measured structures and orders, it had the measured easy direction for 16 and the anisotropy constant within a factor of two for 10, but another order can reverse its sign. r²SCAN has no unique form for spins that can tilt. On 60 random magnets with small cells, in the DFT code but with smearing, older PAW data and coarser k-meshes, the spin–orbit part in its multicollinear form, which we trust less, differed from the projected form's by a median of 21%, and had the other sign for 6."}, "notes": ["These values belong to the calculated collinear order, which may well not be the real one, and another order would have others.", "The anisotropy field is 2K/M, the magnetic hardness is √(K/μ₀M²), and the bound on the energy product is for a coercivity as large as that field.", "With so heavy an element, second variation can be a third off a self-consistent result.", "The anisotropy is for 0 K, and includes the dipolar energy. We haven't tested the orbital moments against measurements.", "An element's sites are numbered as they come in the structure.", "The remaining notes are on the crystal's structure and ground state.", "r²SCAN puts the magnetic metals Cr, Fe and Co too low in energy beside many of their compounds, so one that has been made can seem unstable, most of all where that element is among its competing phases.", "The magnetic orders were compared without spin–orbit coupling, which is strong on Ir, and can change which is lowest.", "r²SCAN can give a metal moments that are too large, or that the real one lacks, and can choose the wrong order."], "structure": {"cell": {"a": 5.816, "b": 8.198, "c": 8.131}, "sites": [["Fe", "2a", 0, 0, 0], ["Fe", "2b", 0.5, 0, 0], ["Fe", "4e", 0.25, 0.25, 0], ["Fe", "4f", 0.25, 0.25, 0.5], ["Fe", "8n", 0, 0.2482, 0.2494], ["Fe", "8o", 0.2506, 0, 0.2424], ["Ir", "2c", 0.5, 0, 0.5], ["Ga", "2d", 0, 0, 0.5]], "relaxed_in": "r²SCAN", "starting_structure": "a calculated one from the Alexandria database"}, "values": {"anisotropy_constant_MJ_per_m3": 0.51, "anisotropy_energy_meV_per_magnetic_atom": 0.044, "easy_axis": "c", "hard_axis": "a", "direction_is_clear_of_the_k_point_error": true, "anisotropy_field_T": 0.56, "magnetic_hardness_parameter": 0.35, "bound_on_the_energy_product_kJ_per_m3": 777, "spin_magnetisation_T": 2.3, "orbital_moments_μB": {"spins along c": {"Fe1": 0.05, "Fe2": 0.046, "Fe3": 0.052, "Fe4": 0.088, "Fe5": 0.052, "Fe6": 0.053, "Ir": 0.082, "Ga": -0.002}, "spins along b": {"Fe1": 0.053, "Fe2": 0.047, "Fe3": 0.046, "Fe4": 0.056, "Fe5": 0.049, "Fe6": 0.065, "Ir": 0.077, "Ga": -0.001}}}, "ground_state": {"method": "r²SCAN", "program": "dft", "energy_above_hull_meV_per_atom": 12, "magnetic_order": "ferromagnetic"}, "notes_on_the_results": {"notes": ["Spin–orbit coupling is added to the collinear state by second variation. In r²SCAN the spin moments within atomic spheres are Fe1 2.79, Fe2 2.75, Fe3 2.87, Fe4 2.82, Fe5 2.81, Fe6 2.85, Ir 0.78, Ga −0.11 μB. The magnetic atoms are taken to be those of Fe1, Fe2, Fe3, Fe4, Fe5 and Fe6.", "The easiest direction is c. Spins along b cost 0.044 meV per magnetic atom more, and along a, the hardest, 0.138. The barrier between the first two is K = 0.51 MJ/m³, to within about 0.04 from the k-points and how they are summed.", "In meV per magnetic atom, the energy along b less that along c is made of +0.045 from spin–orbit coupling in second variation with smearing, +0.001 from removing the smearing and −0.002 from the dipolar fields between the atoms (without a sample's shape). Half the change in each element's spin–orbit energy is Fe +0.014, Ir +0.036, Ga −0.001. That splits what two elements cause together equally between them, and would add up to the first part if second order were exact.", "Orbital moments are means over a site's atoms, projected on orthogonalised (Löwdin) atomic orbitals, in second variation, and positive where parallel to the atom's spin.", "The dipolar part is summed over the spin density of the run without spin–orbit coupling. It leaves out each atom's field on itself, taking an atom to be all the points that lie nearest to it. With touching spheres as the atoms, it would be −0.001 meV per magnetic atom, in place of −0.002.", "In its projected form, r²SCAN sees the spin density only along the direction that is being tested, so a tilt of the spins away from that direction has no exchange field. Symmetry lets the spins cant when they lie along some of these directions. The projected form leaves out the energy of that canting, which can exceed the whole anisotropy, and reverse its sign.", "The finest k-mesh has 6,912 points. The directions' energies are summed on it by tetrahedra, which have no smearing but converge more slowly with the k-mesh. The density, the spin and orbital moments and the elements' shares have a Gaussian smearing of 0.1 eV. The PAW data and the cutoff, of 627 eV, are the defaults of the DFT code."]}, "run_times": {"this_property": ["r²SCAN single point (16 atoms, 256 k-points, spin-polarised): 29 s on 8 vCPUs (Intel Xeon).", "NumPy and SciPy, dipolar sum over the spin density: 4 s on 8 vCPUs (Intel Xeon).", "r²SCAN single point with force-theorem magnetic anisotropy, continued from the converged state, 2 runs (16 atoms, 256 k-points, spin-polarised): 6.4 min (2,048-point k-mesh for the non-self-consistent bands) and 16 min (6,912-point k-mesh for the non-self-consistent bands) on 8 vCPUs (Intel Xeon).", "Together these used 3.1 vCPU-hours."]}}